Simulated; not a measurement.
{"formula": "NaLiCO3", "space_group": "P1", "property": "electric field gradients and quadrupole couplings", "method": {"name": "r²SCAN", "program": "dft", "known_error": "In our tests on 74 crystals, 83 quadrupole couplings of various elements lay typically 10% from the measured ones, and within 25% four times in five, though small ones can be far off."}, "notes": ["The gradients are for atoms at rest. Vzz is the tensor's principal value of largest size. A coupling is the size of eQVzz/h, for the isotope's tabulated quadrupole moment Q (Stone, IAEA, INDC(NDS)-0833, 2021). A site's number counts its element's sites in the structure's order.", "The remaining notes are on the crystal's structure and ground state.", "The gap in r²SCAN is typically 20 to 30% too narrow, by our tests."], "caution": "Some of these results are doubtful; see the notes after them.", "structure": {"cell": {"a": 3.28, "b": 14.233, "c": 14.248, "alpha": 60.1, "beta": 87.51, "gamma": 87.7}, "sites": [["Na", "1a", 0, 0, 0], ["Na", "1a", -0.0028, 0.0246, 0.6874], ["Na", "1a", 0.0163, 0.7044, 0.3612], ["Na", "1a", 0.0515, 0.6381, 0.0662], ["Na", "1a", 0.072, 0.6745, 0.6754], ["Na", "1a", 0.0747, 0.3142, 0.7146], ["Na", "1a", 0.1143, 0.3248, 0.3518], ["Na", "1a", 0.9572, 0.9942, 0.3861], ["Na", "1a", 0.9935, 0.3556, 0.0355], ["Li", "1a", 0.473, 0.1959, 0.2411], ["Li", "1a", 0.4904, 0.9235, 0.2281], ["Li", "1a", 0.5091, 0.2238, 0.9325], ["Li", "1a", 0.5074, 0.8663, 0.9154], ["Li", "1a", 0.5328, 0.8796, 0.6308], ["Li", "1a", 0.5483, 0.549, 0.584], ["Li", "1a", 0.548, 0.5714, 0.9091], ["Li", "1a", 0.5634, 0.553, 0.2842], ["Li", "1a", 0.6031, 0.268, 0.555], ["C", "1a", 0.0331, 0.7655, 0.8228], ["C", "1a", 0.068, 0.4608, 0.4772], ["C", "1a", 0.5176, 0.7951, 0.4723], ["C", "1a", 0.5227, 0.7809, 0.1427], ["C", "1a", 0.5287, 0.1102, 0.7995], ["C", "1a", 0.5251, 0.1155, 0.4754], ["C", "1a", 0.5451, 0.4476, 0.8085], ["C", "1a", 0.5481, 0.4386, 0.1551], ["C", "1a", 0.9897, 0.1171, 0.1272], ["O", "1a", 0.0251, 0.7958, 0.8943], ["O", "1a", 0.0236, 0.8368, 0.7212], ["O", "1a", 0.0508, 0.6639, 0.8519], ["O", "1a", 0.0469, 0.5316, 0.3757], ["O", "1a", 0.0592, 0.4911, 0.5489], ["O", "1a", 0.0979, 0.3589, 0.5078], ["O", "1a", 0.4277, 0.1097, 0.392], ["O", "1a", 0.4383, 0.3474, 0.1663], ["O", "1a", 0.4728, 0.8807, 0.3792], ["O", "1a", 0.4683, 0.0174, 0.8081], ["O", "1a", 0.4773, 0.7007, 0.4833], ["O", "1a", 0.4912, 0.1218, 0.8832], ["O", "1a", 0.5123, 0.44, 0.9024], ["O", "1a", 0.5107, 0.8671, 0.0491], ["O", "1a", 0.528, 0.6869, 0.1503], ["O", "1a", 0.5291, 0.7887, 0.2289], ["O", "1a", 0.5236, 0.03, 0.5692], ["O", "1a", 0.5425, 0.3616, 0.8002], ["O", "1a", 0.58, 0.5413, 0.7227], ["O", "1a", 0.5887, 0.5213, 0.0599], ["O", "1a", 0.6042, 0.8043, 0.5547], ["O", "1a", 0.616, 0.4464, 0.2392], ["O", "1a", 0.6278, 0.1916, 0.7066], ["O", "1a", 0.6234, 0.2067, 0.465], ["O", "1a", 0.9899, 0.1479, 0.1985], ["O", "1a", 0.9859, 0.0153, 0.1578], ["O", "1a", 0.9933, 0.189, 0.0257]], "relaxed_in": "r²SCAN", "starting_structure": "a measured one from the Crystallography Open Database"}, "values": {"sites": {"Na1": {"Vzz_1e21_V_per_m2": 0.96, "asymmetry": 0.37, "Vzz_axis": "towards a neighbouring O", "isotope": "23Na", "quadrupole_coupling_size_MHz": 2.41, "highest_NQR_line_MHz": 1.23}, "Na2": {"Vzz_1e21_V_per_m2": 1.69, "asymmetry": 0.25, "Vzz_axis": "at 87° to its shortest bond (to O)", "isotope": "23Na", "quadrupole_coupling_size_MHz": 4.25, "highest_NQR_line_MHz": 2.15}, "Na3": {"Vzz_1e21_V_per_m2": 0.95, "asymmetry": 0.65, "Vzz_axis": "towards a neighbouring O", "isotope": "23Na", "quadrupole_coupling_size_MHz": 2.38, "highest_NQR_line_MHz": 1.27}, "Na4": {"Vzz_1e21_V_per_m2": 0.94, "asymmetry": 0.61, "Vzz_axis": "towards a neighbouring O", "isotope": "23Na", "quadrupole_coupling_size_MHz": 2.37, "highest_NQR_line_MHz": 1.26}, "Na5": {"Vzz_1e21_V_per_m2": -0.89, "asymmetry": 0.98, "isotope": "23Na", "quadrupole_coupling_size_MHz": 2.25, "highest_NQR_line_MHz": 1.29}, "Na6": {"Vzz_1e21_V_per_m2": 0.92, "asymmetry": 0.92, "Vzz_axis": "at 73° to its shortest bond (to O)", "isotope": "23Na", "quadrupole_coupling_size_MHz": 2.32, "highest_NQR_line_MHz": 1.31}, "Na7": {"Vzz_1e21_V_per_m2": 1.59, "asymmetry": 0.13, "Vzz_axis": "at 87° to its shortest bond (to O)", "isotope": "23Na", "quadrupole_coupling_size_MHz": 3.99, "highest_NQR_line_MHz": 2.0}, "Na8": {"Vzz_1e21_V_per_m2": 1.64, "asymmetry": 0.22, "Vzz_axis": "at 85° to its shortest bond (to O)", "isotope": "23Na", "quadrupole_coupling_size_MHz": 4.13, "highest_NQR_line_MHz": 2.08}, "Na9": {"Vzz_1e21_V_per_m2": -0.9, "asymmetry": 0.94, "Vzz_axis": "at 23° to its shortest bond (to O)", "isotope": "23Na", "quadrupole_coupling_size_MHz": 2.26, "highest_NQR_line_MHz": 1.28}, "Li1": {"Vzz_1e21_V_per_m2": -0.075, "asymmetry": 0.66, "isotope": "7Li", "quadrupole_coupling_size_MHz": 0.073, "highest_NQR_line_MHz": 0.039}, "Li2": {"Vzz_1e21_V_per_m2": 0.07, "asymmetry": 0.9, "isotope": "7Li", "quadrupole_coupling_size_MHz": 0.068, "highest_NQR_line_MHz": 0.038}, "Li3": {"Vzz_1e21_V_per_m2": -0.081, "asymmetry": 0.92, "isotope": "7Li", "quadrupole_coupling_size_MHz": 0.078, "highest_NQR_line_MHz": 0.044}, "Li4": {"Vzz_1e21_V_per_m2": 0.072, "asymmetry": 0.91, "isotope": "7Li", "quadrupole_coupling_size_MHz": 0.07, "highest_NQR_line_MHz": 0.039}, "Li5": {"Vzz_1e21_V_per_m2": -0.074, "asymmetry": 0.61, "isotope": "7Li", "quadrupole_coupling_size_MHz": 0.072, "highest_NQR_line_MHz": 0.038}, "Li6": {"Vzz_1e21_V_per_m2": 0.083, "asymmetry": 0.91, "isotope": "7Li", "quadrupole_coupling_size_MHz": 0.081, "highest_NQR_line_MHz": 0.046}, "Li7": {"Vzz_1e21_V_per_m2": -0.079, "asymmetry": 0.98, "isotope": "7Li", "quadrupole_coupling_size_MHz": 0.077, "highest_NQR_line_MHz": 0.044}, "Li8": {"Vzz_1e21_V_per_m2": 0.073, "asymmetry": 0.94, "isotope": "7Li", "quadrupole_coupling_size_MHz": 0.07, "highest_NQR_line_MHz": 0.04}, "Li9": {"Vzz_1e21_V_per_m2": -0.08, "asymmetry": 0.66, "isotope": "7Li", "quadrupole_coupling_size_MHz": 0.077, "highest_NQR_line_MHz": 0.041}, "C1": {"Vzz_1e21_V_per_m2": 3.44, "asymmetry": 0.01}, "C2": {"Vzz_1e21_V_per_m2": 3.43, "asymmetry": 0.01}, "C3": {"Vzz_1e21_V_per_m2": 3.06, "asymmetry": 0.03}, "C4": {"Vzz_1e21_V_per_m2": 3.19, "asymmetry": 0.0}, "C5": {"Vzz_1e21_V_per_m2": 3.06, "asymmetry": 0.05}, "C6": {"Vzz_1e21_V_per_m2": 3.13, "asymmetry": 0.01}, "C7": {"Vzz_1e21_V_per_m2": 3.18, "asymmetry": 0.0}, "C8": {"Vzz_1e21_V_per_m2": 3.06, "asymmetry": 0.05}, "C9": {"Vzz_1e21_V_per_m2": 3.43, "asymmetry": 0.02}, "O1": {"Vzz_1e21_V_per_m2": -12.8, "asymmetry": 0.92, "isotope": "17O", "quadrupole_coupling_size_MHz": 7.95, "highest_NQR_line_MHz": 2.13}, "O2": {"Vzz_1e21_V_per_m2": -12.6, "asymmetry": 0.95, "isotope": "17O", "quadrupole_coupling_size_MHz": 7.79, "highest_NQR_line_MHz": 2.08}, "O3": {"Vzz_1e21_V_per_m2": -12.8, "asymmetry": 0.94, "isotope": "17O", "quadrupole_coupling_size_MHz": 7.89, "highest_NQR_line_MHz": 2.11}, "O4": {"Vzz_1e21_V_per_m2": -12.8, "asymmetry": 0.93, "isotope": "17O", "quadrupole_coupling_size_MHz": 7.94, "highest_NQR_line_MHz": 2.13}, "O5": {"Vzz_1e21_V_per_m2": -12.7, "asymmetry": 0.94, "isotope": "17O", "quadrupole_coupling_size_MHz": 7.86, "highest_NQR_line_MHz": 2.1}, "O6": {"Vzz_1e21_V_per_m2": -12.6, "asymmetry": 0.96, "isotope": "17O", "quadrupole_coupling_size_MHz": 7.78, "highest_NQR_line_MHz": 2.07}, "O7": {"Vzz_1e21_V_per_m2": 12.4, "asymmetry": 0.93, "isotope": "17O", "quadrupole_coupling_size_MHz": 7.65, "highest_NQR_line_MHz": 2.05}, "O8": {"Vzz_1e21_V_per_m2": 12.3, "asymmetry": 0.91, "isotope": "17O", "quadrupole_coupling_size_MHz": 7.64, "highest_NQR_line_MHz": 2.05}, "O9": {"Vzz_1e21_V_per_m2": 12.5, "asymmetry": 0.96, "isotope": "17O", "quadrupole_coupling_size_MHz": 7.75, "highest_NQR_line_MHz": 2.06}, "O10": {"Vzz_1e21_V_per_m2": 12.5, "asymmetry": 0.97, "isotope": "17O", "quadrupole_coupling_size_MHz": 7.74, "highest_NQR_line_MHz": 2.06}, "O11": {"Vzz_1e21_V_per_m2": -12.4, "asymmetry": 0.99, "isotope": "17O", "quadrupole_coupling_size_MHz": 7.67, "highest_NQR_line_MHz": 2.03}, "O12": {"Vzz_1e21_V_per_m2": -12.5, "asymmetry": 0.98, "isotope": "17O", "quadrupole_coupling_size_MHz": 7.71, "highest_NQR_line_MHz": 2.04}, "O13": {"Vzz_1e21_V_per_m2": 12.3, "asymmetry": 0.89, "isotope": "17O", "quadrupole_coupling_size_MHz": 7.64, "highest_NQR_line_MHz": 2.06}, "O14": {"Vzz_1e21_V_per_m2": 12.3, "asymmetry": 0.92, "isotope": "17O", "quadrupole_coupling_size_MHz": 7.62, "highest_NQR_line_MHz": 2.04}, "O15": {"Vzz_1e21_V_per_m2": 12.3, "asymmetry": 0.92, "isotope": "17O", "quadrupole_coupling_size_MHz": 7.63, "highest_NQR_line_MHz": 2.04}, "O16": {"Vzz_1e21_V_per_m2": 12.3, "asymmetry": 0.91, "isotope": "17O", "quadrupole_coupling_size_MHz": 7.62, "highest_NQR_line_MHz": 2.04}, "O17": {"Vzz_1e21_V_per_m2": 12.3, "asymmetry": 0.96, "isotope": "17O", "quadrupole_coupling_size_MHz": 7.63, "highest_NQR_line_MHz": 2.03}, "O18": {"Vzz_1e21_V_per_m2": 12.3, "asymmetry": 0.89, "isotope": "17O", "quadrupole_coupling_size_MHz": 7.62, "highest_NQR_line_MHz": 2.05}, "O19": {"Vzz_1e21_V_per_m2": 12.3, "asymmetry": 0.89, "isotope": "17O", "quadrupole_coupling_size_MHz": 7.64, "highest_NQR_line_MHz": 2.06}, "O20": {"Vzz_1e21_V_per_m2": -12.5, "asymmetry": 0.97, "isotope": "17O", "quadrupole_coupling_size_MHz": 7.72, "highest_NQR_line_MHz": 2.05}, "O21": {"Vzz_1e21_V_per_m2": 12.3, "asymmetry": 0.92, "isotope": "17O", "quadrupole_coupling_size_MHz": 7.61, "highest_NQR_line_MHz": 2.04}, "O22": {"Vzz_1e21_V_per_m2": 12.5, "asymmetry": 0.96, "isotope": "17O", "quadrupole_coupling_size_MHz": 7.74, "highest_NQR_line_MHz": 2.06}, "O23": {"Vzz_1e21_V_per_m2": 12.3, "asymmetry": 0.92, "isotope": "17O", "quadrupole_coupling_size_MHz": 7.63, "highest_NQR_line_MHz": 2.05}, "O24": {"Vzz_1e21_V_per_m2": 12.4, "asymmetry": 0.92, "isotope": "17O", "quadrupole_coupling_size_MHz": 7.66, "highest_NQR_line_MHz": 2.05}, "O25": {"Vzz_1e21_V_per_m2": -12.5, "asymmetry": 0.96, "isotope": "17O", "quadrupole_coupling_size_MHz": 7.77, "highest_NQR_line_MHz": 2.07}, "O26": {"Vzz_1e21_V_per_m2": -12.8, "asymmetry": 0.92, "isotope": "17O", "quadrupole_coupling_size_MHz": 7.95, "highest_NQR_line_MHz": 2.13}, "O27": {"Vzz_1e21_V_per_m2": -12.8, "asymmetry": 0.94, "isotope": "17O", "quadrupole_coupling_size_MHz": 7.9, "highest_NQR_line_MHz": 2.11}}}, "ground_state": {"method": "r²SCAN", "program": "dft", "energy_above_hull_meV_per_atom": 0, "magnetic_order": "none"}, "notes_on_the_results": {"notes": ["Where the asymmetry is near 1, Vzz's sign and axis say little."]}, "run_times": {"this_property": ["r²SCAN single point with electric field gradients (54 atoms, 84 k-points): 47 s on 16 vCPUs (AMD EPYC)."]}}